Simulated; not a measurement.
{"formula": "SrCaFeO4", "space_group": "I4mm", "property": "magnetic ground state among collinear orders", "method": {"name": "r²SCAN+U (U = 2.5 eV on Fe)", "program": "dft", "known_error": "On oxides and halides with a U in our tests, it told rightly whether a magnet has a net moment or is an antiferromagnet in 158 of 184, missed measured ordered moments by 0.3 μB on average, and gave an order to 10 of 11 that really have none. Its competing phases and elements may have used one too. Put on one zero, their energies agreed within 0.13 meV per atom in nine of ten, but about one magnetic run in fifty ended in another state."}, "notes": ["The moments are spins alone, and a site's is that within a sphere whose radius is about 0.4 of its atom's shortest bond.", "A label such as O3 counts that element's sites, in the structure's order.", "The polarisation is averaged over about 0.1 eV."], "caution": "Some of these results are doubtful; see the notes after them.", "structure": {"cell": {"a": 3.807, "c": 12.115}, "sites": [["Sr", "2a", 0, 0, 0], ["Ca", "2a", 0, 0, 0.2861], ["Fe", "2a", 0, 0, 0.6462], ["O", "2a", 0, 0, 0.4825], ["O", "2a", 0, 0, 0.8037], ["O", "4b", 0, 0.5, 0.1493]], "relaxed_in": "r²SCAN+U (U = 2.5 eV on Fe)", "starting_structure": "a calculated one from the Alexandria database"}, "values": {"magnetic_order": "ferromagnetic", "kind_of_order_is_decided_in_this_method": true, "net_moment_μB_per_formula_unit": 4.0, "magnetisation_T": 0.53, "site_moments_μB": {"Fe": 3.45, "O3": 0.08}, "spin_polarisation_at_fermi_level_percent": 100, "whole_band_gap_of_the_insulating_spin_eV": 1.43, "list_of_orders": [{"order": "parallel spins", "energy_meV_per_magnetic_atom": 0}, {"order": "spins opposed in none of the Fe–Fe pairs at 3.81 Å and all at 6.63 Å", "energy_meV_per_magnetic_atom": 4.4}, {"order": "spins opposed in 1/4 of the Fe–Fe pairs at 3.81 Å and 1/4 at 6.63 Å", "energy_meV_per_magnetic_atom": 15.4}, {"order": "spins opposed in half of the Fe–Fe pairs at 3.81 Å and half at 6.63 Å", "energy_meV_per_magnetic_atom": 130}, {"order": "spins opposed in all of the Fe–Fe pairs at 3.81 Å and half at 6.63 Å", "energy_meV_per_magnetic_atom": 251}]}, "ground_state": {"method": "r²SCAN+U", "program": "dft", "energy_above_hull_meV_per_atom": 26}, "notes_on_the_results": {"notes": ["By their coarse meshes of k-points, the list's energies can be several meV off.", "The pairs that O bridges at over 140° are Fe–O–Fe at 3.81 Å (178°).", "This is the lowest state found from six collinear starts. The list's distances and energies, per Fe, are from rougher runs with fewer k-points, on the structure relaxed from parallel spins. With the two compared states relaxed and with the full k-points, the best other state lies 4.2 meV per Fe higher. The list leaves out the state without moments, which lies at +2547.", "The Fe ions lie on a symmetry axis and, by a rough count from the net moment, may have their d level partly filled, and no run started from a Jahn–Teller distortion that alternates from ion to ion. So r²SCAN+U could have missed a gap that needs such a distortion, or an order of the orbitals or charges.", "The electrons with a U may settle in several states, and this is the lowest that a search found in this cell.", "It is a half-metal, with its gap in the minority spin.", "The crystal comes out as a metal with its U, which suits insulators: a U favours moments, and an order of charges or orbitals that would open a gap can be missed."]}}